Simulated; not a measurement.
{"series": "A molecule breaks one of a surface atom's bonds (the etchant: H₂O; the proton's relay: none; the surface: Si(111), with one X on each top Si atom; the site: 1; the bond: to *Si (a back bond); the atom's end groups: X; the atom's bonds to the solid: 3)", "what_changes": "the halogen X", "about": "These values are gathered from the members' own records, and the series may have further members that aren't given here. A pair of members is compared in the methods that have both. The methods disagree on it if two put it in opposite orders, each by more than any stated margin, and it's otherwise too close to tell if one is within that margin. Signs are counted likewise. A percentage is null where the mean size is within the margin. Agreement between methods doesn't show that they're right.", "quantities": [{"quantity": "the barrier from the lowest earlier minimum on the surface to the saddle, in eV", "methods_and_checks": ["Plane-wave PAW DFT on slabs in VASP 6.6.1, with no zero-point terms. A learned potential proposed the structures, r²SCAN+rVV10 converged them, and any other method is a single point on those. Where 17 saddles from the same search were set against experiments, mostly for small molecules on silicon and metals, r²SCAN+rVV10's energy from the gas was off by 0.38 eV on average (70% of their mean size), and too low in 16. Against seven measured activation energies of eliminations from silanes, halodisilanes and germanes in the gas, r²SCAN+rVV10 with zero-point terms was off by 0.18 eV on average (8%), and missed our mark on the changes between like reactions (0.28 eV off, or about 100% of their mean size). On those molecules ωB97M-V (7%) and CCSD(T) (5%) met our marks. The highest step of one atom's removal didn't predict the measured activation energies of eight whole etches of Si and SiO₂, and missed our mark. Three of those, all by halogens or their atoms, had a stage for which no path to a stable product was found, and the other five were off by 0.8 eV on average (about 80%). These checks, and any counts of repeated searches, are from calculations in our DFT code, another code. The quickest 26 of 28 steps that were searched afresh in both codes had the same sort of outcome, though in one a search found only a part of the path. Their r²SCAN+rVV10 barriers and other energies differed by a mean 0.018 eV (under 2%), and by at most 0.05 eV but for two reaction energies (0.13 and 0.28 eV), whose searches probably found different products. The other 2 weren't compared. RPBE has no dispersion term, so can put a state that dispersion binds, as it does a large adsorbed molecule, far too high. The methods' agreement is therefore also counted without it. A value “on a cluster” is a hybrid's on the slab, corrected to the named method on a cluster that is cut from it, and so isn't independent of that hybrid's."], "members": [{"member": "F", "note": "Its own record lists a doubt.", "r²SCAN+rVV10": 1.42, "CCSD(T) on a cluster": 1.69, "HSE06-D3(BJ)": 1.52, "rev-vdW-DF2": 1.41, "RPBE": 1.53, "ωB97M-V on a cluster": 1.59}, {"member": "Cl", "r²SCAN+rVV10": 2.22, "CCSD(T) on a cluster": 2.5, "HSE06-D3(BJ)": 2.37, "rev-vdW-DF2": 2.16, "RPBE": 2.8, "ωB97M-V on a cluster": 2.38}, {"member": "Br", "note": "Its own record lists a doubt. It counts from an adsorbed form off the path, and 1.73 eV of it in r²SCAN+rVV10 is only the rise from there to the path's start.", "r²SCAN+rVV10": 2.77, "CCSD(T) on a cluster": 3.05, "HSE06-D3(BJ)": 2.91, "rev-vdW-DF2": 2.67, "RPBE": 3.23, "ωB97M-V on a cluster": 2.92}], "agreement": {"margin": 0.03, "all methods but CCSD(T) on a cluster and RPBE and ωB97M-V on a cluster": {"on_each_member's_sign": {"agree": 3, "disagree": 0}, "on_each_pair's_order": {"agree": 3, "disagree": 0}}, "all methods": {"on_each_member's_sign": {"agree": 3, "disagree": 0}, "on_each_pair's_order": {"agree": 3, "disagree": 0}}, "HSE06-D3(BJ) against r²SCAN+rVV10": {"on_each_member's_sign": {"agree": 3, "disagree": 0}, "on_each_pair's_order": {"agree": 3, "disagree": 0}, "mean_difference": 0.13, "mean_absolute_difference_as_percent_of_the_mean_size": 6.1, "mean_absolute_difference_in_changes_between_members_as_percent_of_their_mean_size": 3.7}, "rev-vdW-DF2 against r²SCAN+rVV10": {"on_each_member's_sign": {"agree": 3, "disagree": 0}, "on_each_pair's_order": {"agree": 3, "disagree": 0}, "mean_difference": -0.0567, "mean_absolute_difference_as_percent_of_the_mean_size": 2.7, "mean_absolute_difference_in_changes_between_members_as_percent_of_their_mean_size": 6.7}, "CCSD(T) on a cluster against r²SCAN+rVV10": {"on_each_member's_sign": {"agree": 3, "disagree": 0}, "on_each_pair's_order": {"agree": 3, "disagree": 0}, "mean_difference": 0.277, "mean_absolute_difference_as_percent_of_the_mean_size": 12.9, "mean_absolute_difference_in_changes_between_members_as_percent_of_their_mean_size": 0.7}, "RPBE against r²SCAN+rVV10": {"on_each_member's_sign": {"agree": 3, "disagree": 0}, "on_each_pair's_order": {"agree": 3, "disagree": 0}, "mean_difference": 0.383, "mean_absolute_difference_as_percent_of_the_mean_size": 17.9, "mean_absolute_difference_in_changes_between_members_as_percent_of_their_mean_size": 34.8}, "ωB97M-V on a cluster against r²SCAN+rVV10": {"on_each_member's_sign": {"agree": 3, "disagree": 0}, "on_each_pair's_order": {"agree": 3, "disagree": 0}, "mean_difference": 0.16, "mean_absolute_difference_as_percent_of_the_mean_size": 7.5, "mean_absolute_difference_in_changes_between_members_as_percent_of_their_mean_size": 1.5}}}, {"quantity": "the largest rise on the whole way from the reactants to the products, any desorption included, in eV", "methods_and_checks": ["Plane-wave PAW DFT on slabs in VASP 6.6.1, with no zero-point terms. A learned potential proposed the structures, r²SCAN+rVV10 converged them, and any other method is a single point on those. Where 17 saddles from the same search were set against experiments, mostly for small molecules on silicon and metals, r²SCAN+rVV10's energy from the gas was off by 0.38 eV on average (70% of their mean size), and too low in 16. Against seven measured activation energies of eliminations from silanes, halodisilanes and germanes in the gas, r²SCAN+rVV10 with zero-point terms was off by 0.18 eV on average (8%), and missed our mark on the changes between like reactions (0.28 eV off, or about 100% of their mean size). On those molecules ωB97M-V (7%) and CCSD(T) (5%) met our marks. The highest step of one atom's removal didn't predict the measured activation energies of eight whole etches of Si and SiO₂, and missed our mark. Three of those, all by halogens or their atoms, had a stage for which no path to a stable product was found, and the other five were off by 0.8 eV on average (about 80%). These checks, and any counts of repeated searches, are from calculations in our DFT code, another code. The quickest 26 of 28 steps that were searched afresh in both codes had the same sort of outcome, though in one a search found only a part of the path. Their r²SCAN+rVV10 barriers and other energies differed by a mean 0.018 eV (under 2%), and by at most 0.05 eV but for two reaction energies (0.13 and 0.28 eV), whose searches probably found different products. The other 2 weren't compared. RPBE has no dispersion term, so can put a state that dispersion binds, as it does a large adsorbed molecule, far too high. The methods' agreement is therefore also counted without it. A value “on a cluster” is a hybrid's on the slab, corrected to the named method on a cluster that is cut from it, and so isn't independent of that hybrid's."], "members": [{"member": "F", "note": "Its own record lists a doubt.", "r²SCAN+rVV10": 1.42, "CCSD(T) on a cluster": 1.69, "HSE06-D3(BJ)": 1.52, "rev-vdW-DF2": 1.41, "RPBE": 1.8, "ωB97M-V on a cluster": 1.59}, {"member": "Cl", "r²SCAN+rVV10": 2.22, "CCSD(T) on a cluster": 2.5, "HSE06-D3(BJ)": 2.37, "rev-vdW-DF2": 2.16, "RPBE": 2.86, "ωB97M-V on a cluster": 2.38}, {"member": "Br", "note": "Its own record lists a doubt. It counts from an adsorbed form off the path, and 1.73 eV of it in r²SCAN+rVV10 is only the rise from there to the path's start.", "r²SCAN+rVV10": 2.77, "CCSD(T) on a cluster": 3.05, "HSE06-D3(BJ)": 2.91, "rev-vdW-DF2": 2.67, "RPBE": 3.26, "ωB97M-V on a cluster": 2.92}], "agreement": {"margin": 0.03, "all methods but CCSD(T) on a cluster and RPBE and ωB97M-V on a cluster": {"on_each_member's_sign": {"agree": 3, "disagree": 0}, "on_each_pair's_order": {"agree": 3, "disagree": 0}}, "all methods": {"on_each_member's_sign": {"agree": 3, "disagree": 0}, "on_each_pair's_order": {"agree": 3, "disagree": 0}}, "HSE06-D3(BJ) against r²SCAN+rVV10": {"on_each_member's_sign": {"agree": 3, "disagree": 0}, "on_each_pair's_order": {"agree": 3, "disagree": 0}, "mean_difference": 0.13, "mean_absolute_difference_as_percent_of_the_mean_size": 6.1, "mean_absolute_difference_in_changes_between_members_as_percent_of_their_mean_size": 3.7}, "rev-vdW-DF2 against r²SCAN+rVV10": {"on_each_member's_sign": {"agree": 3, "disagree": 0}, "on_each_pair's_order": {"agree": 3, "disagree": 0}, "mean_difference": -0.0567, "mean_absolute_difference_as_percent_of_the_mean_size": 2.7, "mean_absolute_difference_in_changes_between_members_as_percent_of_their_mean_size": 6.7}, "CCSD(T) on a cluster against r²SCAN+rVV10": {"on_each_member's_sign": {"agree": 3, "disagree": 0}, "on_each_pair's_order": {"agree": 3, "disagree": 0}, "mean_difference": 0.277, "mean_absolute_difference_as_percent_of_the_mean_size": 12.9, "mean_absolute_difference_in_changes_between_members_as_percent_of_their_mean_size": 0.7}, "RPBE against r²SCAN+rVV10": {"on_each_member's_sign": {"agree": 3, "disagree": 0}, "on_each_pair's_order": {"agree": 3, "disagree": 0}, "mean_difference": 0.503, "mean_absolute_difference_as_percent_of_the_mean_size": 23.6, "mean_absolute_difference_in_changes_between_members_as_percent_of_their_mean_size": 19.3}, "ωB97M-V on a cluster against r²SCAN+rVV10": {"on_each_member's_sign": {"agree": 3, "disagree": 0}, "on_each_pair's_order": {"agree": 3, "disagree": 0}, "mean_difference": 0.16, "mean_absolute_difference_as_percent_of_the_mean_size": 7.5, "mean_absolute_difference_in_changes_between_members_as_percent_of_their_mean_size": 1.5}}}, {"quantity": "the saddle's energy from the gas, in eV", "methods_and_checks": ["Plane-wave PAW DFT on slabs in VASP 6.6.1, with no zero-point terms. A learned potential proposed the structures, r²SCAN+rVV10 converged them, and any other method is a single point on those. Where 17 saddles from the same search were set against experiments, mostly for small molecules on silicon and metals, r²SCAN+rVV10's energy from the gas was off by 0.38 eV on average (70% of their mean size), and too low in 16. Against seven measured activation energies of eliminations from silanes, halodisilanes and germanes in the gas, r²SCAN+rVV10 with zero-point terms was off by 0.18 eV on average (8%), and missed our mark on the changes between like reactions (0.28 eV off, or about 100% of their mean size). On those molecules ωB97M-V (7%) and CCSD(T) (5%) met our marks. The highest step of one atom's removal didn't predict the measured activation energies of eight whole etches of Si and SiO₂, and missed our mark. Three of those, all by halogens or their atoms, had a stage for which no path to a stable product was found, and the other five were off by 0.8 eV on average (about 80%). These checks, and any counts of repeated searches, are from calculations in our DFT code, another code. The quickest 26 of 28 steps that were searched afresh in both codes had the same sort of outcome, though in one a search found only a part of the path. Their r²SCAN+rVV10 barriers and other energies differed by a mean 0.018 eV (under 2%), and by at most 0.05 eV but for two reaction energies (0.13 and 0.28 eV), whose searches probably found different products. The other 2 weren't compared. RPBE has no dispersion term, so can put a state that dispersion binds, as it does a large adsorbed molecule, far too high. The methods' agreement is therefore also counted without it. A value “on a cluster” is a hybrid's on the slab, corrected to the named method on a cluster that is cut from it, and so isn't independent of that hybrid's."], "members": [{"member": "F", "note": "Its own record lists a doubt.", "r²SCAN+rVV10": 1.13, "CCSD(T) on a cluster": 1.5, "HSE06-D3(BJ)": 1.34, "rev-vdW-DF2": 1.19, "RPBE": 1.8, "ωB97M-V on a cluster": 1.36}, {"member": "Cl", "r²SCAN+rVV10": 2.08, "CCSD(T) on a cluster": 2.41, "HSE06-D3(BJ)": 2.26, "rev-vdW-DF2": 2.06, "RPBE": 2.86, "ωB97M-V on a cluster": 2.28}, {"member": "Br", "note": "Its own record lists a doubt.", "r²SCAN+rVV10": 2.6, "CCSD(T) on a cluster": 2.92, "HSE06-D3(BJ)": 2.76, "rev-vdW-DF2": 2.52, "RPBE": 3.26, "ωB97M-V on a cluster": 2.79}], "agreement": {"margin": 0.03, "all methods but CCSD(T) on a cluster and RPBE and ωB97M-V on a cluster": {"on_each_member's_sign": {"agree": 3, "disagree": 0}, "on_each_pair's_order": {"agree": 3, "disagree": 0}}, "all methods": {"on_each_member's_sign": {"agree": 3, "disagree": 0}, "on_each_pair's_order": {"agree": 3, "disagree": 0}}, "HSE06-D3(BJ) against r²SCAN+rVV10": {"on_each_member's_sign": {"agree": 3, "disagree": 0}, "on_each_pair's_order": {"agree": 3, "disagree": 0}, "mean_difference": 0.183, "mean_absolute_difference_as_percent_of_the_mean_size": 9.5, "mean_absolute_difference_in_changes_between_members_as_percent_of_their_mean_size": 3.4}, "rev-vdW-DF2 against r²SCAN+rVV10": {"on_each_member's_sign": {"agree": 3, "disagree": 0}, "on_each_pair's_order": {"agree": 3, "disagree": 0}, "mean_difference": -0.0133, "mean_absolute_difference_as_percent_of_the_mean_size": 2.8, "mean_absolute_difference_in_changes_between_members_as_percent_of_their_mean_size": 9.5}, "CCSD(T) on a cluster against r²SCAN+rVV10": {"on_each_member's_sign": {"agree": 3, "disagree": 0}, "on_each_pair's_order": {"agree": 3, "disagree": 0}, "mean_difference": 0.34, "mean_absolute_difference_as_percent_of_the_mean_size": 17.6, "mean_absolute_difference_in_changes_between_members_as_percent_of_their_mean_size": 3.4}, "RPBE against r²SCAN+rVV10": {"on_each_member's_sign": {"agree": 3, "disagree": 0}, "on_each_pair's_order": {"agree": 3, "disagree": 0}, "mean_difference": 0.703, "mean_absolute_difference_as_percent_of_the_mean_size": 36.3, "mean_absolute_difference_in_changes_between_members_as_percent_of_their_mean_size": 8.2}, "ωB97M-V on a cluster against r²SCAN+rVV10": {"on_each_member's_sign": {"agree": 3, "disagree": 0}, "on_each_pair's_order": {"agree": 3, "disagree": 0}, "mean_difference": 0.207, "mean_absolute_difference_as_percent_of_the_mean_size": 10.7, "mean_absolute_difference_in_changes_between_members_as_percent_of_their_mean_size": 2.7}}}, {"quantity": "the adsorption energy, in eV", "methods_and_checks": ["Plane-wave PAW DFT on slabs in VASP 6.6.1, with no zero-point terms. A learned potential proposed the structures, r²SCAN+rVV10 converged them, and any other method is a single point on those. Where 17 saddles from the same search were set against experiments, mostly for small molecules on silicon and metals, r²SCAN+rVV10's energy from the gas was off by 0.38 eV on average (70% of their mean size), and too low in 16. Against seven measured activation energies of eliminations from silanes, halodisilanes and germanes in the gas, r²SCAN+rVV10 with zero-point terms was off by 0.18 eV on average (8%), and missed our mark on the changes between like reactions (0.28 eV off, or about 100% of their mean size). On those molecules ωB97M-V (7%) and CCSD(T) (5%) met our marks. The highest step of one atom's removal didn't predict the measured activation energies of eight whole etches of Si and SiO₂, and missed our mark. Three of those, all by halogens or their atoms, had a stage for which no path to a stable product was found, and the other five were off by 0.8 eV on average (about 80%). These checks, and any counts of repeated searches, are from calculations in our DFT code, another code. The quickest 26 of 28 steps that were searched afresh in both codes had the same sort of outcome, though in one a search found only a part of the path. Their r²SCAN+rVV10 barriers and other energies differed by a mean 0.018 eV (under 2%), and by at most 0.05 eV but for two reaction energies (0.13 and 0.28 eV), whose searches probably found different products. The other 2 weren't compared. RPBE has no dispersion term, so can put a state that dispersion binds, as it does a large adsorbed molecule, far too high. The methods' agreement is therefore also counted without it. A value “on a cluster” is a hybrid's on the slab, corrected to the named method on a cluster that is cut from it, and so isn't independent of that hybrid's."], "members": [{"member": "F", "note": "Its own record lists a doubt.", "r²SCAN+rVV10": -0.29, "CCSD(T) on a cluster": -0.19, "HSE06-D3(BJ)": -0.18, "rev-vdW-DF2": -0.22, "RPBE": 0.26, "ωB97M-V on a cluster": -0.23}, {"member": "Cl", "r²SCAN+rVV10": -0.14, "CCSD(T) on a cluster": -0.09, "HSE06-D3(BJ)": -0.11, "rev-vdW-DF2": -0.1, "RPBE": 0.06, "ωB97M-V on a cluster": -0.1}, {"member": "Br", "note": "Its own record lists a doubt.", "r²SCAN+rVV10": -0.17, "CCSD(T) on a cluster": -0.13, "HSE06-D3(BJ)": -0.15, "rev-vdW-DF2": -0.15, "RPBE": 0.03, "ωB97M-V on a cluster": -0.14}], "agreement": {"margin": 0.03, "all methods but CCSD(T) on a cluster and RPBE and ωB97M-V on a cluster": {"on_each_member's_sign": {"agree": 3, "disagree": 0}, "on_each_pair's_order": {"agree": 1, "disagree": 0, "too_close_to_tell": 2}}, "all methods": {"on_each_member's_sign": {"agree": 0, "disagree": 2, "too_close_to_tell": 1}, "on_each_pair's_order": {"agree": 0, "disagree": 2, "too_close_to_tell": 1}}, "HSE06-D3(BJ) against r²SCAN+rVV10": {"on_each_member's_sign": {"agree": 3, "disagree": 0}, "on_each_pair's_order": {"agree": 1, "disagree": 0, "too_close_to_tell": 2}, "mean_difference": 0.0533, "mean_absolute_difference_as_percent_of_the_mean_size": 26.7, "mean_absolute_difference_in_changes_between_members_as_percent_of_their_mean_size": 60.0}, "rev-vdW-DF2 against r²SCAN+rVV10": {"on_each_member's_sign": {"agree": 3, "disagree": 0}, "on_each_pair's_order": {"agree": 2, "disagree": 0, "too_close_to_tell": 1}, "mean_difference": 0.0433, "mean_absolute_difference_as_percent_of_the_mean_size": 21.7, "mean_absolute_difference_in_changes_between_members_as_percent_of_their_mean_size": 33.3}, "CCSD(T) on a cluster against r²SCAN+rVV10": {"on_each_member's_sign": {"agree": 3, "disagree": 0}, "on_each_pair's_order": {"agree": 2, "disagree": 0, "too_close_to_tell": 1}, "mean_difference": 0.0633, "mean_absolute_difference_as_percent_of_the_mean_size": 31.7, "mean_absolute_difference_in_changes_between_members_as_percent_of_their_mean_size": 40.0}, "RPBE against r²SCAN+rVV10": {"on_each_member's_sign": {"agree": 0, "disagree": 2, "too_close_to_tell": 1}, "on_each_pair's_order": {"agree": 0, "disagree": 2, "too_close_to_tell": 1}, "mean_difference": 0.317, "mean_absolute_difference_as_percent_of_the_mean_size": 158.3, "mean_absolute_difference_in_changes_between_members_as_percent_of_their_mean_size": 233.3}, "ωB97M-V on a cluster against r²SCAN+rVV10": {"on_each_member's_sign": {"agree": 3, "disagree": 0}, "on_each_pair's_order": {"agree": 2, "disagree": 0, "too_close_to_tell": 1}, "mean_difference": 0.0433, "mean_absolute_difference_as_percent_of_the_mean_size": 21.7, "mean_absolute_difference_in_changes_between_members_as_percent_of_their_mean_size": 20.0}}}, {"quantity": "the reaction energy, in eV", "methods_and_checks": ["Plane-wave PAW DFT on slabs in VASP 6.6.1, with no zero-point terms. A learned potential proposed the structures, r²SCAN+rVV10 converged them, and any other method is a single point on those. Where 17 saddles from the same search were set against experiments, mostly for small molecules on silicon and metals, r²SCAN+rVV10's energy from the gas was off by 0.38 eV on average (70% of their mean size), and too low in 16. Against seven measured activation energies of eliminations from silanes, halodisilanes and germanes in the gas, r²SCAN+rVV10 with zero-point terms was off by 0.18 eV on average (8%), and missed our mark on the changes between like reactions (0.28 eV off, or about 100% of their mean size). On those molecules ωB97M-V (7%) and CCSD(T) (5%) met our marks. The highest step of one atom's removal didn't predict the measured activation energies of eight whole etches of Si and SiO₂, and missed our mark. Three of those, all by halogens or their atoms, had a stage for which no path to a stable product was found, and the other five were off by 0.8 eV on average (about 80%). These checks, and any counts of repeated searches, are from calculations in our DFT code, another code. The quickest 26 of 28 steps that were searched afresh in both codes had the same sort of outcome, though in one a search found only a part of the path. Their r²SCAN+rVV10 barriers and other energies differed by a mean 0.018 eV (under 2%), and by at most 0.05 eV but for two reaction energies (0.13 and 0.28 eV), whose searches probably found different products. The other 2 weren't compared. RPBE has no dispersion term, so can put a state that dispersion binds, as it does a large adsorbed molecule, far too high. The methods' agreement is therefore also counted without it. A value “on a cluster” is a hybrid's on the slab, corrected to the named method on a cluster that is cut from it, and so isn't independent of that hybrid's."], "members": [{"member": "F", "note": "Its own record lists a doubt.", "r²SCAN+rVV10": -0.36, "CCSD(T) on a cluster": -0.24, "HSE06-D3(BJ)": -0.16, "rev-vdW-DF2": -0.23, "RPBE": 0.37, "ωB97M-V on a cluster": -0.35}, {"member": "Cl", "r²SCAN+rVV10": 0.4, "CCSD(T) on a cluster": 0.5, "HSE06-D3(BJ)": 0.56, "rev-vdW-DF2": 0.45, "RPBE": 1.23, "ωB97M-V on a cluster": 0.36}, {"member": "Br", "note": "Its own record lists a doubt.", "r²SCAN+rVV10": 0.73, "CCSD(T) on a cluster": 0.83, "HSE06-D3(BJ)": 0.85, "rev-vdW-DF2": 0.75, "RPBE": 1.52, "ωB97M-V on a cluster": 0.68}], "agreement": {"margin": 0.03, "all methods but CCSD(T) on a cluster and RPBE and ωB97M-V on a cluster": {"on_each_member's_sign": {"agree": 3, "disagree": 0}, "on_each_pair's_order": {"agree": 3, "disagree": 0}}, "all methods": {"on_each_member's_sign": {"agree": 2, "disagree": 1}, "on_each_pair's_order": {"agree": 3, "disagree": 0}}, "HSE06-D3(BJ) against r²SCAN+rVV10": {"on_each_member's_sign": {"agree": 3, "disagree": 0}, "on_each_pair's_order": {"agree": 3, "disagree": 0}, "mean_difference": 0.16, "mean_absolute_difference_as_percent_of_the_mean_size": 32.2, "mean_absolute_difference_in_changes_between_members_as_percent_of_their_mean_size": 7.3}, "rev-vdW-DF2 against r²SCAN+rVV10": {"on_each_member's_sign": {"agree": 3, "disagree": 0}, "on_each_pair's_order": {"agree": 3, "disagree": 0}, "mean_difference": 0.0667, "mean_absolute_difference_as_percent_of_the_mean_size": 13.4, "mean_absolute_difference_in_changes_between_members_as_percent_of_their_mean_size": 10.1}, "CCSD(T) on a cluster against r²SCAN+rVV10": {"on_each_member's_sign": {"agree": 3, "disagree": 0}, "on_each_pair's_order": {"agree": 3, "disagree": 0}, "mean_difference": 0.107, "mean_absolute_difference_as_percent_of_the_mean_size": 21.5, "mean_absolute_difference_in_changes_between_members_as_percent_of_their_mean_size": 1.8}, "RPBE against r²SCAN+rVV10": {"on_each_member's_sign": {"agree": 2, "disagree": 1}, "on_each_pair's_order": {"agree": 3, "disagree": 0}, "mean_difference": 0.783, "mean_absolute_difference_as_percent_of_the_mean_size": 157.7, "mean_absolute_difference_in_changes_between_members_as_percent_of_their_mean_size": 9.2}, "ωB97M-V on a cluster against r²SCAN+rVV10": {"on_each_member's_sign": {"agree": 3, "disagree": 0}, "on_each_pair's_order": {"agree": 3, "disagree": 0}, "mean_difference": -0.0267, "mean_absolute_difference_as_percent_of_the_mean_size": 6.7, "mean_absolute_difference_in_changes_between_members_as_percent_of_their_mean_size": 5.5}}}]}